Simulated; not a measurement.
{"formula": "Ti4Mn3Pt", "space_group": "Pmmm", "property": "Bader charges", "method": {"name": "r²SCAN, with Bader's analysis of the density", "program": "our DFT code", "known_error": "In our tests on over 100 crystals, our DFT code's and VASP's mean charges of an element differed by 0.01 e in the median, and by about 0.3 e at most, in perchlorates, where our DFT code's match a calculation with all the electrons."}, "notes": ["Sites are numbered by element in the order of the structure's list, and are given only where an element's atoms differ by 0.05 e or more.", "A Bader charge is not an oxidation state: in a salt it's usually smaller, and in an alloy it also counts how the atoms share the space.", "Our own script averages the atoms' charges, and gives any maximum of the density on a bond between two like atoms of a non-metal or metalloid to those atoms.", "Electrons between the atoms, as in an electride, count as an atom's unless the density has a maximum there.", "The values leave out spin–orbit coupling.", "The remaining notes are on the crystal's structure and ground state.", "r²SCAN can give a metal moments that are too large, or that the real one lacks, and can choose the wrong order."], "structure": {"cell": {"a": 3.048, "b": 4.33, "c": 8.391}, "sites": [["Ti", "1a", 0, 0, 0], ["Ti", "1c", 0, 0, 0.5], ["Ti", "2r", 0, 0.5, 0.2347], ["Mn", "1f", 0.5, 0.5, 0], ["Mn", "2s", 0.5, 0, 0.2507], ["Pt", "1h", 0.5, 0.5, 0.5]], "relaxed_in": "r²SCAN", "starting_structure": "a calculated one from the Alexandria database"}, "values": {"mean_charges_e": {"Ti": 1.25, "Mn": -1.02, "Pt": -1.95}, "charges_of_unlike_sites_e": {"Ti1": 1.19, "Ti2": 1.35, "Ti3": 1.24, "Mn1": -1.26, "Mn2": -0.9}, "mean_basin_volumes_Å3": {"Ti": 9.8, "Mn": 16.4, "Pt": 22.2}}, "ground_state": {"method": "r²SCAN", "program": "our DFT code", "energy_above_hull_meV_per_atom": 30, "magnetic_order": "ferrimagnetic"}, "run_times": {"this_property": ["Our DFT code, r²SCAN single point with Bader charges (8 atoms, 704 k-points, spin-polarised): 52 s on 16 vCPUs (AMD EPYC)."]}}